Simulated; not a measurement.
{"formula": "CuInSiTe4", "space_group": "I-4", "property": "phonon spectrum", "method": {"name": "harmonic phonons by finite displacements in r²SCAN+rVV10", "program": "The DFT code for the forces and phonopy 4.13 for the interpolation, with our own scripts for the force constants and sums", "known_error": "In our tests of r²SCAN on insulators without moments, the highest optical frequency at Γ, without any longitudinal shift, was typically 1.3% from the measured one (91 crystals) and the entropy at 298 K 1.2% (62), with nine in ten within about 6 and 4%, but one soft polar mode was 30% too low."}, "notes": ["The force constants are from frozen waves at 4 distinct wavevectors, on a superlattice that is at least 12 Å across.", "The LO–TO splitting is from Born charges and ε∞ found by perturbation theory with r²SCAN.", "The optical frequencies at Γ are without the shift of the longitudinal modes.", "The sums over the modes are given whether or not the crystal survives to each temperature, and leave out anharmonicity and thermal expansion.", "An instability between the calculated wavevectors could be missed, as could a weak one to a uniform strain.", "The Debye temperature is that of a Debye spectrum with the same mean frequency, and can lie far from the usual one, which rests on the sound waves.", "The dispersion's lines are in the reciprocal axes of the conventional cell, and run from Γ up to the wave that doubles the primitive cell. A point with * is interpolated, which is least sure for the lowest branches, and can make a real mode imaginary. At ζ = 0 the longitudinal modes have their shift for that direction.", "Wavevectors q are in the reciprocal axes of the conventional cell.", "The values leave out spin–orbit coupling.", "The remaining notes are on the crystal's structure and ground state.", "r²SCAN+rVV10 puts Cu's and Ag's filled d levels too high, so such a compound's gap is typically 0.6 to 1.1 eV too narrow, and can close.", "With spin–orbit coupling a gap in r²SCAN+rVV10 is usually too narrow, so it needn't be nearer the real one than the gap without."], "structure": {"cell": {"a": 6.192, "c": 11.266}, "sites": [["Cu", "2a", 0, 0, 0], ["In", "2b", 0, 0, 0.5], ["Si", "2c", 0, 0.5, 0.25], ["Te", "8g", 0.2335, 0.2324, 0.1383]], "relaxed_in": "r²SCAN+rVV10", "starting_structure": "a calculated one, made by putting other elements into a structure from the Materials Project or the Crystallography Open Database and relaxing it with the learned potential PET-OMat"}, "values": {"has_imaginary_modes": false, "highest_frequency_cm-1": 370, "optical_frequencies_at_gamma_cm-1": [54, 54, 70, 77, 77, 104, 107, 130, 149, 153, 153, 161, 171, 171, 181, 308, 352, 352], "highest_longitudinal_frequency_at_gamma_cm-1": 360, "frequencies_at_zone_boundary_cm-1": {"q = (1/2, 1/2, 0)": [35, 40, 45, 50, 51, 60, 69, 71, 108, 115, 136, 139, 151, 158, 167, 173, 173, 175, 314, 356, 370], "q = (1/2, 0, 1/2)": [36, 43, 49, 56, 62, 64, 69, 76, 101, 112, 117, 142, 153, 158, 164, 169, 177, 180, 307, 360, 362], "q = (0, 0, 1)": [45, 45, 53, 53, 54, 63, 63, 69, 86, 103, 139, 148, 153, 153, 171, 172, 172, 174, 318, 366, 366]}, "dispersion_cm-1": {"(ζ, 0, 0)": {"ζ = 0": [0, 0, 0, 54, 56, 70, 77, 78, 104, 107, 130, 149, 153, 153, 161, 171, 178, 181, 308, 352, 360], "ζ = 1/4*": [24, 29, 37, 50, 59, 66, 74, 77, 103, 105, 128, 145, 154, 155, 161, 170, 178, 181, 307, 355, 360], "ζ = 1/2*": [39, 44, 48, 51, 63, 65, 69, 75, 100, 110, 120, 141, 154, 159, 164, 169, 178, 180, 307, 360, 362], "ζ = 3/4*": [46, 48, 51, 54, 58, 61, 63, 72, 93, 108, 131, 140, 153, 160, 168, 170, 174, 176, 313, 364, 365], "ζ = 1": [45, 45, 53, 53, 54, 63, 63, 69, 86, 103, 139, 148, 153, 153, 171, 172, 172, 174, 318, 366, 366]}, "(ζ, ζ, 0)": {"ζ = 0": [0, 0, 0, 54, 56, 70, 77, 78, 104, 107, 130, 149, 153, 153, 161, 171, 178, 181, 308, 352, 360], "ζ = 1/8*": [16, 21, 29, 54, 55, 67, 76, 77, 103, 107, 129, 146, 153, 155, 161, 172, 176, 182, 307, 355, 359], "ζ = 1/4*": [31, 40, 46, 51, 54, 62, 70, 75, 103, 108, 130, 143, 154, 157, 163, 172, 174, 182, 308, 357, 361], "ζ = 3/8*": [38, 43, 46, 50, 55, 61, 62, 75, 106, 112, 134, 141, 152, 157, 165, 172, 173, 178, 312, 356, 367], "ζ = 1/2": [35, 40, 45, 50, 51, 60, 69, 71, 108, 115, 136, 139, 151, 158, 167, 173, 173, 175, 314, 356, 370]}, "(0, 0, ζ)": {"ζ = 0": [0, 0, 0, 54, 54, 72, 77, 77, 104, 107, 130, 149, 153, 153, 166, 171, 171, 183, 318, 352, 352], "ζ = 1/4*": [15, 15, 23, 54, 54, 69, 76, 76, 99, 110, 133, 147, 153, 153, 168, 171, 171, 182, 318, 354, 354], "ζ = 1/2*": [29, 29, 44, 53, 53, 63, 72, 72, 92, 111, 138, 142, 153, 153, 170, 172, 172, 179, 318, 359, 359], "ζ = 3/4*": [40, 40, 52, 52, 56, 62, 67, 67, 88, 106, 140, 145, 153, 153, 171, 172, 172, 176, 318, 364, 364], "ζ = 1": [45, 45, 53, 53, 54, 63, 63, 69, 86, 103, 139, 148, 153, 153, 171, 172, 172, 174, 318, 366, 366]}}, "density_of_states": {"bin_width_cm-1": 20, "percent_of_modes": [0, 5, 18, 14, 2, 8, 6, 13, 18, 1, 0, 0, 0, 0, 0, 5, 0, 3, 6]}, "mean_frequency_cm-1": 141, "mean_frequency_by_element_cm-1": {"Cu": 125, "In": 116, "Si": 315, "Te": 107}, "debye_temperature_of_the_mean_frequency_K": 270, "widest_gap_cm-1": 123, "branch_groups": [{"branches": 8, "range_cm-1": [0, 78], "kinetic_energy_percent": {"Te": 68, "In": 17, "Cu": 12}}, {"branches": 10, "range_cm-1": [86, 183], "kinetic_energy_percent": {"Te": 63, "Cu": 20, "In": 16}}, {"branches": 1, "range_cm-1": [306, 318], "kinetic_energy_percent": {"Si": 88, "Te": 11}}, {"branches": 2, "range_cm-1": [352, 370], "kinetic_energy_percent": {"Si": 89, "Te": 10}}], "zero_point_energy_meV_per_atom": 26.1, "vibrational_free_energy_meV_per_atom": {"50 K": 25, "100 K": 18, "200 K": -8, "298 K": -45, "600 K": -203, "1000 K": -472}, "vibrational_entropy_J_per_K_mol_atoms": {"50 K": 7.6, "100 K": 17.7, "200 K": 31.8, "298 K": 41.0, "600 K": 57.9, "1000 K": 70.6}, "isochoric_heat_capacity_J_per_K_mol_atoms": {"50 K": 11.1, "100 K": 17.9, "200 K": 22.4, "298 K": 23.7, "600 K": 24.6, "1000 K": 24.8}, "isochoric_specific_heat_at_298_K_J_per_g_K": 0.231, "mean_on_site_force_constant_N_per_m": {"Cu": 68, "In": 115, "Si": 177, "Te": 115}, "rms_displacement_along_one_axis_at_298_K_Å": {"Cu": 0.134, "In": 0.12, "Si": 0.113, "Te": 0.116}, "rms_displacement_along_one_axis_at_0_K_Å": {"Cu": 0.053, "In": 0.043, "Si": 0.052, "Te": 0.041}, "rms_displacement_by_axis_at_298_K_Å": {"Cu": {"c": 0.13, "perpendicular to c": 0.136}, "In": {"c": 0.125, "perpendicular to c": 0.117}, "Si": {"c": 0.103, "perpendicular to c": 0.118}, "Te": {"c": 0.119, "perpendicular to c": 0.115}}}, "ground_state": {"method": "r²SCAN+rVV10", "program": "dft", "energy_above_hull_meV_per_atom": 18, "magnetic_order": "none"}, "notes_on_the_results": {"notes": ["The zone's boundary is listed only where a wave doubles the cell. The softest mode there has 66% of its kinetic energy on Te and 21% on In."]}, "run_times": {"this_property": ["r²SCAN+rVV10 single point, 13 runs (7 atoms, 128 k-points): 28 to 50 s each on 4 vCPUs (Intel Xeon), summing to 8.9 min.", "r²SCAN+rVV10 single point, 38 runs (14 atoms, 64 k-points): 14 to 48 s each on 16 vCPUs (Intel Xeon), summing to 15 min.", "r²SCAN DFPT permittivity and Born charges with their ground state (7 atoms, 5×5×5 k-mesh, further k-points of its own for the field's response): 79 s on 4 vCPUs (Intel Xeon 6975P-C).", "phonopy, phonon spectrum and thermal properties from given force constants (7 atoms): 3 s on 4 vCPUs (AMD EPYC).", "phonopy, phonon density of states from given force constants (7 atoms): 2 s on 4 vCPUs (AMD EPYC).", "phonopy, phonon dispersion from given force constants (7 atoms): 2 s on 4 vCPUs (AMD EPYC).", "Together these used 4.8 vCPU-hours."]}}